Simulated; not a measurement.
{"formula": "Sc5HfCu6", "space_group": "Cmmm", "property": "plasma frequency and Fermi velocity", "method": {"name": "r²SCAN", "program": "The DFT code and BoltzTraP2 26.3.1", "known_error": "In our tests on 28 metals, its plasma frequencies missed the measured ones by 13% in the median and were mostly too high, most of all in the magnets Fe and FeSn, at 1.7 and 2.6 times the measured."}, "notes": ["BoltzTraP2 interpolated the bands from 3210 irreducible k-points. The sums over the Fermi surface are at 300 K, without spin–orbit coupling. The plasma frequency is Drude's, unscreened. All electrons are taken to have one mean free path λ, which isn't calculated. Correlations that make electrons heavier are left out."], "structure": {"cell": {"a": 4.571, "b": 13.713, "c": 6.486}, "sites": [["Sc", "2a", 0, 0, 0], ["Sc", "4i", 0, 0.3328, 0], ["Sc", "4j", 0, 0.3314, 0.5], ["Hf", "2d", 0, 0, 0.5], ["Cu", "4l", 0, 0.5, 0.2666], ["Cu", "8n", 0, 0.1629, 0.2544]], "relaxed_in": "r²SCAN", "starting_structure": "a calculated one from the Alexandria database"}, "values": {"plasma_frequency_eV": 4.14, "rms_fermi_velocity_1e5_m_per_s": 4.27, "resistivity_times_mean_free_path_1e-16_ohm_m2": 12.9, "lowest_plasma_frequency_eV": 3.74, "highest_plasma_frequency_eV": 4.38, "resistivity_times_mean_free_path_along_best_axis_1e-16_ohm_m2": 11.9, "resistivity_times_mean_free_path_along_worst_axis_1e-16_ohm_m2": 15.2}, "ground_state": {"method": "r²SCAN", "program": "dft", "energy_above_hull_meV_per_atom": 13, "magnetic_order": "none"}, "notes_on_the_results": {"notes": ["The plasma frequency is 4.38 eV along b, 4.27 along a and 3.74 along c, with a root mean square of 4.14. On their own k-mesh, these sums have 0.61 states per eV and atom at the Fermi level.", "The resistivity times λ is 11.9 × 10⁻¹⁶ Ω m² along b, 12.1 along a and 15.2 along c, with a harmonic mean of 12.9."]}, "run_times": {"this_property": ["r²SCAN single point with band energies, 13 runs (12 atoms, 216 k-points): from 13 s (bands at 72 k-points) to 39 s (bands at 598 k-points) on 16 vCPUs (AMD EPYC), summing to 5.8 min.", "BoltzTraP2, band interpolation and Boltzmann transport, 4 runs (12 atoms, 10 bands): from 4 s (72 irreducible k-points) to 9 s (1,197 irreducible k-points) on 4 vCPUs (Intel Xeon), summing to 22 s.", "BoltzTraP2, band interpolation and Boltzmann transport (12 atoms, 10 bands, 3,210 irreducible k-points): 34 s on 32 vCPUs (Intel Xeon).", "Together these used 1.9 vCPU-hours."]}}